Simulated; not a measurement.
{"formula": "NiF3", "space_group": "C2", "property": "band gap", "method": {"name": "HSE06, without phonons or spin–orbit coupling", "program": "dft", "known_error": "In our tests on 44 magnetic insulators of 3d metals, HSE06 missed the measured gap, mostly an edge of absorption, by 0.7 eV on average, and was usually too wide."}, "notes": ["HSE06 can hold up moments and open a false gap in a compound that is really a metal, as many with one d electron or a mixed valence are.", "Coordinates of k are in the reciprocal axes of the conventional cell.", "The remaining notes are on the crystal's structure and ground state.", "r²SCAN+U can choose the wrong magnetic order, or give one to a crystal that really has none.", "With a U, an order of the d orbitals can distort a crystal far more than it really does."], "caution": "The crystal's structure or ground state is in some doubt; see the notes after the results.", "values": {"band_gap_eV": 2.11, "gap_type": "direct", "valence_top_at": "zone-boundary point k = (1, 0, 0)", "conduction_bottom_at": "zone-boundary point k = (1, 0, 0)", "least_direct_gap_eV": 2.11, "sizes_of_the_largest_moments_within_atomic_spheres_μB": {"Ni": 2.22, "F": 0.11}}, "structure": {"cell": {"a": 8.182, "b": 4.883, "c": 6.74, "beta": 91.91}, "sites": [["Ni", "2a", 0, 0, 0], ["Ni", "4c", 0.163, 0.4871, 0.3398], ["F", "2b", 0, 0.614, 0.5], ["F", "4c", 0.0116, 0.313, 0.1827], ["F", "4c", 0.1312, 0.8163, 0.1802], ["F", "4c", 0.1816, 0.8819, 0.8275], ["F", "4c", 0.1863, 0.1543, 0.5034]], "relaxed_in": "r²SCAN+U (U = 2.4 eV on Ni)", "starting_structure": "a calculated one from the Open Quantum Materials Database"}, "ground_state": {"method": "r²SCAN+U", "program": "dft", "energy_above_hull_meV_per_atom": 76, "band_gap_eV": 0.51, "magnetic_order": "ferrimagnetic"}, "notes_on_the_results": {"notes": ["Both edges belong to the minority spin.", "The remaining notes are on the crystal's structure and ground state.", "The crystal's relaxation began in space group P321 with 12 atoms in the primitive cell, and didn't keep that symmetry.", "The crystal lies 76 meV per atom above another structure of this formula, one from the Materials Project in space group R-3.", "Against the structure on which the magnetic orders were first compared, the lowest one's relaxation strains the crystal by up to 2.8% and shifts atoms by up to 0.13 Å."]}, "run_times": {"this_property": ["HSE06 single point with band energies (12 atoms, 63 k-points, bands at 8 k-points, spin-polarised): 85 s on 16 vCPUs (Intel Xeon)."]}}